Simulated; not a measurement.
{"formula": "La3Pd4In2", "space_group": "C2/m", "property": "plasma frequency and Fermi velocity", "method": {"name": "r²SCAN", "program": "The DFT code and BoltzTraP2 26.3.1", "known_error": "In our tests on 28 metals, its plasma frequencies missed the measured ones by 13% in the median and were mostly too high, most of all in the magnets Fe and FeSn, at 1.7 and 2.6 times the measured."}, "notes": ["BoltzTraP2 interpolated the bands from 2100 irreducible k-points. The sums over the Fermi surface are at 300 K, without spin–orbit coupling. The plasma frequency is Drude's, unscreened. All electrons are taken to have one mean free path λ, which isn't calculated. Correlations that make electrons heavier are left out."], "values": {"plasma_frequency_eV": 3.11, "rms_fermi_velocity_1e5_m_per_s": 3.74, "resistivity_times_mean_free_path_1e-16_ohm_m2": 20.8, "lowest_plasma_frequency_eV": 2.58, "highest_plasma_frequency_eV": 3.68, "resistivity_times_mean_free_path_along_best_axis_1e-16_ohm_m2": 16.8, "resistivity_times_mean_free_path_along_worst_axis_1e-16_ohm_m2": 26.4}, "structure": {"cell": {"a": 10.278, "b": 4.669, "c": 8.974, "beta": 94.65}, "sites": [["La", "2a", 0, 0, 0], ["La", "4i", 0.3731, 0, 0.6117], ["Pd", "4i", 0.0821, 0, 0.6325], ["Pd", "4i", 0.2769, 0, 0.9104], ["In", "4i", 0.3231, 0, 0.2166]], "relaxed_in": "r²SCAN", "starting_structure": "a calculated one from the Alexandria database"}, "ground_state": {"method": "r²SCAN", "program": "dft", "energy_above_hull_meV_per_atom": 53, "magnetic_order": "none"}, "notes_on_the_results": {"notes": ["The plasma frequency is 3.68 eV along b, 2.95 at 4° from [101] and 2.58 at 12° from [10−1], with a root mean square of 3.11. On their own k-mesh, these sums have 0.63 states per eV and atom at the Fermi level.", "The resistivity times λ is 16.8 × 10⁻¹⁶ Ω m² along b, 21.4 at 13° from [101] and 26.4 at 21° from [10−1], with a harmonic mean of 20.8."]}, "run_times": {"this_property": ["r²SCAN single point with band energies, 8 runs (9 atoms, 243 k-points): from 12 s (bands at 105 k-points) to 35 s (bands at 1,050 k-points) on 16 vCPUs (AMD EPYC), summing to 3.1 min.", "BoltzTraP2, band interpolation and Boltzmann transport, 4 runs (9 atoms, 7 bands): from 3 s (105 irreducible k-points) to 20 s (2,100 irreducible k-points) on 4 vCPUs (AMD EPYC), summing to 30 s.", "Together these used 51 vCPU-minutes."]}}